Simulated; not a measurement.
{"material": "amorphous SiO₂/largely crystalline HfO₂ with an oxide layer of 75% Lu and 25% Sc", "family": "dipole layers between amorphous silica and largely crystalline hafnia", "design": {"dopant": "Sc", "codopant": "Lu", "share": 75}, "added_cations_1e14_per_cm2": {"Lu": 5.44, "Sc": 1.81}, "method": "Learned potentials made this structure. NEP89 quenched the two films, and PET-MAD relaxed them, and then, with every mass set to 25 u, melted the middle of the stack at 5000 K, held it at 3200 K for 4.5 ps, cooled it to 1400 K in 9 ps and then to 100 K, and relaxed it. r²SCAN at 500 eV (PAW, Γ point, dipole correction) then relaxed it for up to 12 steps, towards 0.12 eV/Å. Atoms tagged 0 stayed where the potentials put them, and those tagged 2 moved as one body. The undoped stacks' and crystalline oxides' values were calculated beforehand in the DFT code, with the same PAW files. A threshold shift is the vacuum step of a blank, which is the same stack with a layer of HfO₂, less this stack's.", "check_against_measurements": "This method missed its check: for six elements, differences between mean shifts were 0.32 V off, where 0.25 was allowed and predicting no change gives 0.44. That supports a large change's direction, and not its size. The other quantities are unchecked. No measured shift was compared for Lu. Measured with Sc alone, in other stacks: −0.05 V for a whole film of its oxide, with fixed charge taken out (Adachi et al., ECS Transactions 11(4), 157, 2007).", "limits": "There is no silicon channel, gate metal or fixed charge, and the layer was put at the interface by hand. The potentials have no explicit long-range electrostatics. PET-MAD's energies favour large dipoles more than r²SCAN's do, so it probably exaggerates differences between layers. The slab's free faces can set its gap. The melt's height is fixed by an assumed volume for each oxide, which the added thickness mostly repeats.", "note": "This is one small glass. Its step scatters from glass to glass by 0.6 to 1.2 V, depending on the layer, so only the mean of many is a prediction. A state's shares are as the DFT code divides it among the atoms, and another division would give other shares.", "zero_of_the_shifts": "The blank only adds HfO₂ to HfO₂, which should shift nothing, yet its vacuum step lies 0.26 ± 0.05 V from that of the stack with no layer, for an unknown cause. So the zero of these shifts is unsure by about that much, and those from the blank were mostly more negative than the measured ones. This layer's mean shift is negative from the blank and positive from the stack with no layer, so the calculation doesn't show which way it moves a threshold.", "threshold_shift_of_all_cells_V": {"mean": -0.256, "standard_error": 0.078, "cells": 124, "mean_from_the_stack_with_no_layer": 0.012}, "r2SCAN": {"vacuum_step_hafnia_less_silica_eV": -0.283, "slab_gap_eV": 4.032, "highest_filled_state_shares": {"O": 0.92, "Si": 0.01, "Hf": 0.02, "Lu": 0.03, "Sc": 0.01}, "lowest_empty_state_shares": {"O": 0.6, "Si": 0.16, "Hf": 0.14, "Lu": 0.07, "Sc": 0.03}, "threshold_shift_V": -0.264, "largest_force_left_eV_per_angstrom": 0.092, "dopants": {"Lu": {"effective_coordination_number": 5.22, "oxygen_bond_angstrom": 2.2, "share_of_its_oxygens_on_Si": 0.55, "share_of_its_oxygens_on_Hf": 0.48}, "Sc": {"effective_coordination_number": 4.29, "oxygen_bond_angstrom": 2.045, "share_of_its_oxygens_on_Si": 0.56, "share_of_its_oxygens_on_Hf": 0.33}}, "Si_O_Si_bridges": 39, "oxygens_on_one_Si": 18, "O_O_bonds": 0}, "structure_from_the_learned_potentials": {"cell_angstrom": [10.5, 10.5, 29.0], "elements": "O O Si Si O O O O O Si O O O Si Si Si O O Si O Si O O Si O Si O Si O O O O O O O Si Si O Si O Si Si Si O O O Si Si O Si O O O O Si O O Si O O O O O O Si O O O O O Si O Hf O O O O Hf Hf Hf O O O O O Hf O Hf O Hf O O O O Hf Hf O O Hf O O O Hf Hf Hf O O O O Hf O O Hf O O Hf Hf O O O O O O O O Hf O Hf O O O O Hf O O O Hf Hf O Hf O O Hf O O O Lu Sc O Lu O Lu Lu O O O O O O Lu Lu Sc O O", "tags": "01011100010100111110101100111011011000000010000101000001101110110101001122121222111121212111222212121112122211222112112212211112111212212221121211111111111111111111", "positions_angstrom": [[4.548, 9.423, 6.226], [9.232, 3.786, 9.45], [1.286, 8.733, 8.835], [1.288, 1.029, 9.874], [3.676, 0.338, 16.744], [4.907, 7.474, 13.846], [8.358, 1.677, 8.396], [8.595, 7.397, 7.69], [8.01, 4.345, 7.501], [5.137, 5.406, 9.806], [7.079, 8.586, 5.736], [0.423, 1.925, 10.916], [4.397, 6.359, 8.613], [4.321, 5.8, 7.116], [10.2, 10.403, 13.415], [3.614, 1.514, 15.577], [8.907, 8.849, 9.912], [7.906, 4.658, 11.614], [1.839, 8.547, 12.51], [0.946, 1.65, 8.378], [9.37, 7.53, 9.101], [2.76, 8.645, 8.148], [6.052, 1.273, 9.709], [5.973, 0.878, 11.304], [8.089, 6.135, 5.51], [7.242, 4.876, 6.157], [9.416, 6.876, 19.633], [3.343, 2.834, 9.634], [0.622, 7.612, 12.1], [6.336, 0.711, 5.254], [9.828, 9.078, 14.268], [2.853, 1.436, 10.382], [6.229, 2.314, 7.294], [3.6, 7.602, 16.195], [2.427, 8.257, 14.049], [0.662, 1.818, 6.768], [0.393, 9.435, 6.16], [3.767, 2.085, 8.228], [6.037, 2.273, 5.696], [2.039, 2.406, 6.192], [8.977, 3.139, 7.965], [6.831, 1.205, 8.294], [1.17, 3.354, 11.347], [0.237, 0.528, 5.861], [6.647, 10.227, 7.673], [4.456, 2.57, 5.555], [3.451, 2.866, 6.811], [8.316, 9.199, 11.42], [1.895, 8.942, 5.719], [3.556, 7.107, 14.643], [9.952, 2.892, 6.682], [6.951, 3.549, 5.184], [3.434, 4.455, 7.093], [9.718, 8.455, 5.567], [8.378, 7.651, 6.102], [4.55, 3.866, 10.019], [2.032, 3.764, 9.97], [3.227, 8.516, 6.574], [3.132, 8.422, 11.574], [5.235, 5.98, 11.32], [0.302, 10.38, 16.483], [3.613, 6.975, 6.246], [9.274, 10.308, 12.076], [6.68, 5.1, 9.379], [6.135, 9.835, 6.176], [8.962, 6.273, 10.038], [0.512, 7.299, 9.012], [1.276, 10.137, 12.765], [0.296, 9.447, 7.774], [5.799, 5.492, 6.55], [8.155, 4.87, 10.022], [1.256, 9.91, 9.971], [1.551, 0.073, 22.286], [5.386, 8.827, 21.807], [6.336, 3.568, 20.108], [0.182, 0.077, 23.759], [1.404, 7.011, 20.137], [9.388, 1.822, 23.386], [1.55, 7.073, 22.285], [9.388, 8.821, 23.389], [0.879, 3.342, 15.856], [7.912, 7.836, 12.164], [4.271, 7.247, 19.452], [2.188, 2.987, 12.598], [5.431, 7.076, 23.765], [7.857, 7.269, 18.354], [8.243, 0.072, 23.814], [5.424, 5.468, 19.59], [2.663, 1.823, 22.002], [9.794, 8.553, 16.197], [9.836, 5.518, 14.288], [6.872, 9.976, 11.31], [0.183, 7.076, 23.759], [8.242, 3.573, 23.813], [4.135, 8.821, 23.39], [6.799, 7.073, 22.291], [1.884, 8.91, 18.359], [0.135, 5.329, 21.802], [10.194, 1.856, 16.266], [7.911, 1.823, 22.002], [3.906, 4.97, 18.388], [4.182, 10.389, 19.686], [6.176, 4.235, 12.491], [1.55, 3.573, 22.285], [5.471, 8.876, 19.68], [8.242, 7.072, 23.816], [5.431, 0.075, 23.763], [7.912, 5.324, 22.002], [1.101, 2.014, 18.035], [5.357, 1.649, 19.663], [7.913, 8.822, 22.003], [5.431, 3.575, 23.765], [4.135, 5.322, 23.391], [3.466, 2.949, 16.282], [6.814, 4.745, 14.158], [4.136, 1.822, 23.392], [7.723, 3.274, 18.21], [6.698, 7.076, 20.18], [0.136, 8.827, 21.802], [5.385, 5.328, 21.808], [9.234, 3.809, 19.58], [0.182, 3.574, 23.757], [2.99, 3.574, 23.813], [6.645, 0.088, 20.231], [8.588, 3.446, 16.381], [10.399, 2.045, 19.667], [1.273, 3.551, 20.167], [6.8, 0.072, 22.291], [0.855, 0.145, 20.082], [8.444, 6.96, 16.425], [9.087, 1.663, 18.186], [2.991, 0.072, 23.814], [0.153, 5.305, 19.712], [0.135, 1.828, 21.8], [2.664, 8.823, 21.999], [9.313, 8.864, 18.202], [9.387, 5.323, 23.387], [6.799, 3.573, 22.291], [5.384, 1.828, 21.807], [2.506, 3.588, 17.857], [1.235, 5.231, 18.03], [2.99, 7.073, 23.812], [0.265, 8.657, 19.589], [2.663, 5.323, 22.0], [0.906, 7.626, 16.372], [2.298, 0.858, 14.784], [9.544, 6.336, 12.378], [8.307, 5.176, 15.426], [3.546, 2.344, 19.092], [2.687, 6.893, 18.025], [6.288, 2.292, 12.053], [2.538, 0.437, 18.606], [5.157, 8.268, 12.021], [0.311, 4.542, 11.961], [6.277, 2.02, 17.982], [2.928, 5.657, 14.401], [4.654, 0.181, 11.916], [6.959, 5.325, 18.167], [6.495, 8.616, 18.042], [1.268, 4.451, 14.143], [2.198, 9.395, 15.925], [3.102, 1.15, 12.938], [9.971, 1.247, 14.277], [4.529, 1.678, 14.255]]}, "structure_after_r2SCAN": {"cell_angstrom": [10.5, 10.5, 29.0], "elements": "O O Si Si O O O O O Si O O O Si Si Si O O Si O Si O O Si O Si O Si O O O O O O O Si Si O Si O Si Si Si O O O Si Si O Si O O O O Si O O Si O O O O O O Si O O O O O Si O Hf O O O O Hf Hf Hf O O O O O Hf O Hf O Hf O O O O Hf Hf O O Hf O O O Hf Hf Hf O O O O Hf O O Hf O O Hf Hf O O O O O O O O Hf O Hf O O O O Hf O O O Hf Hf O Hf O O Hf O O O Lu Sc O Lu O Lu Lu O O O O O O Lu Lu Sc O O", "tags": "01011100010100111110101100111011011000000010000101000001101110110101001122121222111121212111222212121112122211222112112212211112111212212221121211111111111111111111", "positions_angstrom": [[4.548, 9.423, 6.226], [9.228, 3.78, 9.451], [1.286, 8.733, 8.835], [1.317, 1.006, 9.87], [3.931, -0.069, 16.762], [5.127, 7.291, 13.837], [8.358, 1.677, 8.396], [8.595, 7.397, 7.69], [8.01, 4.345, 7.501], [5.15, 5.4, 9.807], [7.079, 8.586, 5.736], [0.448, 1.862, 10.932], [4.397, 6.359, 8.613], [4.321, 5.8, 7.116], [10.33, 10.141, 13.473], [3.823, 1.16, 15.661], [8.897, 8.838, 9.892], [7.914, 4.646, 11.639], [2.004, 8.323, 12.546], [0.946, 1.65, 8.378], [9.371, 7.508, 9.11], [2.76, 8.645, 8.148], [6.068, 1.258, 9.715], [5.986, 0.882, 11.319], [8.089, 6.135, 5.51], [7.242, 4.876, 6.157], [9.816, 6.48, 19.698], [3.361, 2.812, 9.651], [0.771, 7.41, 12.134], [6.336, 0.711, 5.254], [9.861, 8.802, 14.257], [2.885, 1.388, 10.35], [6.229, 2.314, 7.294], [3.785, 7.201, 16.188], [2.631, 7.974, 14.057], [0.662, 1.818, 6.768], [0.393, 9.435, 6.16], [3.767, 2.085, 8.228], [6.037, 2.273, 5.696], [2.039, 2.406, 6.192], [8.977, 3.139, 7.965], [6.831, 1.205, 8.294], [1.214, 3.257, 11.417], [0.237, 0.528, 5.861], [6.647, 10.227, 7.673], [4.456, 2.57, 5.555], [3.451, 2.866, 6.811], [8.378, 9.18, 11.428], [1.895, 8.942, 5.719], [3.783, 6.826, 14.605], [9.952, 2.892, 6.682], [6.951, 3.549, 5.184], [3.434, 4.455, 7.093], [9.718, 8.455, 5.567], [8.378, 7.651, 6.102], [4.564, 3.864, 9.976], [2.06, 3.721, 10.045], [3.227, 8.516, 6.574], [3.278, 8.284, 11.588], [5.266, 5.961, 11.324], [0.485, 10.037, 16.485], [3.613, 6.975, 6.246], [9.461, 10.147, 12.097], [6.7, 5.125, 9.383], [6.135, 9.835, 6.176], [8.99, 6.256, 10.057], [0.512, 7.299, 9.012], [1.425, 9.893, 12.873], [0.296, 9.447, 7.774], [5.799, 5.492, 6.55], [8.163, 4.867, 10.051], [1.268, 9.888, 9.98], [1.941, -0.317, 22.376], [5.776, 8.437, 21.896], [6.747, 3.176, 20.199], [0.573, -0.313, 23.848], [1.802, 6.644, 20.215], [9.778, 1.432, 23.476], [1.941, 6.683, 22.374], [9.778, 8.431, 23.478], [1.14, 3.098, 15.826], [7.909, 7.806, 12.124], [4.678, 6.863, 19.554], [2.228, 2.823, 12.654], [5.821, 6.686, 23.855], [8.229, 6.898, 18.444], [8.633, -0.318, 23.904], [5.846, 5.073, 19.698], [3.053, 1.433, 22.092], [9.936, 8.276, 16.211], [9.909, 5.324, 14.332], [7.006, 10.072, 11.383], [0.574, 6.686, 23.849], [8.633, 3.183, 23.903], [4.526, 8.432, 23.48], [7.19, 6.683, 22.381], [2.183, 8.515, 18.336], [0.526, 4.939, 21.891], [10.531, 1.571, 16.284], [8.301, 1.433, 22.092], [4.338, 4.591, 18.5], [4.581, 9.984, 19.738], [6.18, 4.268, 12.548], [1.941, 3.183, 22.375], [5.875, 8.492, 19.782], [8.632, 6.682, 23.905], [5.822, -0.315, 23.853], [8.302, 4.934, 22.092], [1.496, 1.64, 18.059], [5.765, 1.256, 19.76], [8.304, 8.432, 22.092], [5.822, 3.185, 23.855], [4.525, 4.932, 23.481], [3.79, 2.57, 16.426], [6.916, 4.602, 14.211], [4.526, 1.432, 23.482], [8.112, 2.9, 18.292], [7.105, 6.688, 20.27], [0.527, 8.437, 21.892], [5.775, 4.938, 21.897], [9.646, 3.436, 19.656], [0.573, 3.184, 23.847], [3.381, 3.184, 23.903], [7.049, -0.303, 20.322], [8.886, 3.128, 16.438], [10.808, 1.666, 19.718], [1.69, 3.165, 20.225], [7.19, -0.318, 22.381], [1.239, -0.246, 20.143], [8.648, 6.639, 16.489], [9.485, 1.327, 18.245], [3.381, -0.317, 23.903], [0.552, 4.928, 19.805], [0.526, 1.438, 21.89], [3.054, 8.433, 22.088], [9.661, 8.479, 18.295], [9.777, 4.933, 23.477], [7.19, 3.183, 22.381], [5.775, 1.438, 21.897], [2.923, 3.217, 18.044], [1.662, 4.88, 18.13], [3.38, 6.683, 23.902], [0.628, 8.269, 19.646], [3.053, 4.933, 22.09], [1.022, 7.323, 16.237], [2.418, 0.634, 14.936], [9.598, 6.254, 12.475], [8.443, 4.868, 15.516], [3.941, 1.93, 19.226], [3.119, 6.519, 18.148], [6.181, 2.332, 12.05], [2.93, 0.036, 18.678], [5.328, 8.233, 12.056], [0.364, 4.445, 12.032], [6.669, 1.63, 18.078], [3.232, 5.367, 14.234], [4.695, 0.097, 11.879], [7.339, 4.94, 18.254], [6.868, 8.246, 18.13], [1.385, 4.329, 14.199], [2.362, 9.041, 15.975], [3.152, 0.964, 13.035], [10.146, 0.985, 14.334], [4.671, 1.285, 14.295]]}, "run_times": ["melt and quench of 2 cells with the learned potential PET-MAD, 64 runs (164 atoms): 2,024 to 5,140 s each on 4 vCPUs (AMD EPYC, Intel Xeon).", "r²SCAN relaxation, 128 runs (164 atoms): 130 to 1,020 s each on 16 vCPUs (AMD EPYC, Intel Xeon).", "HSE06 single point, 4 runs (164 atoms): 425 to 596 s each on 16 vCPUs (AMD EPYC)."]}